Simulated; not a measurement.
{"what": "The least recoil energy that knocks Cl off a surface, as in sputtering and in the ion step of plasma atomic layer etching", "surface": "bare Cu(100), then modified (added Cl: 1 in the cell, or 1.0 per nm²)", "kick": "It's given to the Cl atom, along the outward normal.", "series": "Other records change the material, its ending, the modifier, its coverage, the kicked atoms or the angle.", "method": "Born–Oppenheimer molecular dynamics in plane-wave PAW DFT, with r²SCAN in VASP, a cutoff of 400 eV and no dipole correction. It has a shifted 2×2 mesh, Gaussian smearing of 0.2 eV, whose free energy it follows, and the PAW files Cl and Cu.", "search": "The kicked atoms are given one common velocity, and the rest start still, at 0 K. Velocity Verlet moves them on VASP's forces, with no thermostat and a time step that keeps each move under about 0.1 Å. As bonds stretch, the electrons are solved again from spin-polarised starts, and a lower state is taken. A trial near the threshold then goes back to about where that state became the lower. The energy that it still gains is added to the outward motion of the kicked atoms and their ligands. A trial ends once the leading atom has turned back, or has come clear, with whatever it carries, by 2.5 Å more than the covalent radii's sum and at least 4 Å, or by 0.8 Å less once it's over the whole slab and pulled by under 0.2 eV/Å. One that does neither in 1.6 ps or 700 steps, or that nears the slab's next image, counts as not leaving. One that is clear counts as leaving if it has energy to spare. That is its kinetic energy along the normal, less the binding that remains and the numerical drift of the total energy, of which a hot molecule, or one with atoms that weren't kicked, is charged only its rise's share. The binding comes from the slab and the fragment calculated apart, each neutral and as it stands. Kicks are tried until one that takes it off and one that doesn't lie within 6%. That assumes that a stronger kick never does less, which can fail where the atom runs into others or can take them with it. Where that seemed likely, a weaker kick was tried too.", "limits": "This is one site and one direction, and counts only the first flight. What leaves is taken to be neutral, and the electrons stay in their lowest state that was found. Their total spin is free to change, which a real flight may be too quick for, and would then cost more. There are no vibrations, which would spread the threshold, and no spin–orbit coupling, which would lower it for a heavy open-shell atom. It isn't the ion energy at which sputtering begins, since an ion passes on only part of its energy, and that has to be turned outwards.", "check_against_measurements": "Three thresholds in r²SCAN were checked against electron-beam damage. A threshold's largest part is the energy to free an atom, which was checked by 24 elements' cohesive energies, without zero-point or spin–orbit terms. In r²SCAN those are a mean of 0.36 eV (6%) off, and the differences between elements 0.51 eV (25%), of which 94% have the right sign. The three thresholds meet the marks that were set beforehand, but those differences miss theirs, of 20%, so a comparison between elemental solids is rough. Its bonds to other elements weren't checked.", "slab": "Cu₈₀Cl, over 101 Å². The slab was cut from the bulk crystal, with 5 atomic layers. The lowest 2 are held at the bulk's places. The modified layer is the lowest, in r²SCAN+rVV10 in our DFT code, of those that learned potentials proposed after 6,575 trial structures. A plasma leaves a layer that is less ordered, and often thicker. Its lattice is r²SCAN+rVV10's, from our DFT code. Its free atoms were relaxed in r²SCAN in VASP, to a largest force of 0.04 eV/Å.", "threshold_in_r²SCAN": {"eV": 3.67, "between_eV": [3.574, 3.771], "found": "where the spare energy vanishes, by interpolation", "the_Cl_leaves_just_above_it_as": "Cl", "ratio_to_the_frozen_removal_energy": 1.02}, "doubts": ["Some of these results are doubtful; see the notes after them."], "the_kicked_atoms": {"about": "In r²SCAN, before the kick. Bonds are judged by distance, up to 1.25 times the covalent radii's sum, but none is counted between a compound's cations, and only one for an H on a non-metal. Bader's charges scatter by about 0.1 e between like atoms.", "kicked_mass_Da": 35.5, "depth_of_the_Cl_under_the_highest_atom_Å": 0.0, "bonds_to_the_rest_Å": {"Cl–Cu": [2.46, 2.46, 2.47, 2.47]}, "Bader_charges_e": {"the_kicked_Cl": -0.58, "mean_of_the_atoms_that_hold_it": {"Cu": 0.12}}}, "frozen_removal_energy": {"about": "The energy to take the kicked atoms far away with every atom frozen, theirs and the slab's, as single points on the r²SCAN structure. The slab and the free atoms are each neutral, and each the lowest that a few starting spins led to. The other methods start from r²SCAN's electronic states, and only rVV10 has long-range dispersion. Nothing relaxes, so it's more than a desorption energy.", "eV": {"r²SCAN": 3.6, "r²SCAN+rVV10": 3.78, "PBEsol": 3.84, "RPBE": 2.99}, "the_methods": "agree that it costs energy", "spread_eV": 0.85, "spread_%_of_r²SCAN's": 23.6, "moments_in_r²SCAN_μB": {"free Cl": 1, "the slab that is left": 0.0}}, "trials_in_r²SCAN": [{"kick_eV": 3.574, "outcome": "Cl comes clear, but would fall back", "after_fs": 105, "steps_calculated": 34, "highest_rise_Å": 2.93, "kinetic_energy_along_the_normal_eV": 0.54, "binding_that_remains_eV": 0.73, "spare_eV": -0.1, "gained_by_changes_of_spin_state_eV": 0.01, "drift_of_the_total_energy_%_of_the_kick": -2.3}, {"kick_eV": 3.771, "outcome": "Cl leaves", "after_fs": 99, "steps_calculated": 34, "highest_rise_Å": 2.98, "kinetic_energy_along_the_normal_eV": 0.74, "binding_that_remains_eV": 0.72, "spare_eV": 0.1, "gained_by_changes_of_spin_state_eV": 0.01, "drift_of_the_total_energy_%_of_the_kick": -2.1}, {"kick_eV": 5.344, "outcome": "Cl leaves", "after_fs": 68, "steps_calculated": 33, "highest_rise_Å": 2.93, "kinetic_energy_along_the_normal_eV": 2.32, "binding_that_remains_eV": 0.69, "spare_eV": 1.7, "drift_of_the_total_energy_%_of_the_kick": -1.3}], "the_slowest_flight_that_left": {"about": "In r²SCAN, after the kick of 3.771 eV. The rise, the kinetic energy and the pull are along the normal, for the centre of mass of the kicked atoms with any ligands that hung on them, less any that have broken away. Their moment is that within the PAW spheres, which hold only part of it.", "columns": ["fs", "rise_Å", "kinetic_energy_eV", "the_cell's_potential_energy_eV", "pull_back_eV_per_Å", "moment_μB"], "rows": [[13.21, 0.58, 3.23, 0.52, 1.48, 0.0], [24.46, 1.03, 2.53, 1.2, 1.57, 0.0], [40.16, 1.56, 1.75, 1.95, 1.31, 0.0], [55.75, 2.0, 1.26, 2.41, 0.92, 0.0], [77.96, 2.53, 0.91, 2.77, 0.44, 0.27]], "hardest_pull_eV_per_Å": 1.66, "at_a_rise_of_Å": 0.76, "as_Cl_comes_clear": {"angle_from_the_normal_deg": 0, "kinetic_energy_of_its_sideways_motion_eV": 0.0, "kinetic_energy_of_the_slab_eV": 0.03, "largest_move_of_an_atom_of_the_slab_Å": 0.13}}, "least_energy_of_a_particle_that_could_give_the_kick": {"about": "By the kinematics of one elastic head-on collision, from the r²SCAN threshold. They hold only for one direct hit from behind the atom, as by an electron that has crossed a thin foil, and aren't thresholds for a plasma's ions.", "an_ion_eV": {"He": 10.1, "Ne": 3.97, "Ar": 3.69, "Kr": 4.4, "Xe": 5.49}, "an_electron_keV": 56.3}, "tests_of_the_method": {"The frozen removal energy in r²SCAN on a Γ-centred 3×3 mesh": {"eV": 3.62, "difference_eV": 0.01, "difference_%": 0.3}}, "structure": {"about": "In Å, with atoms counted from 0.", "cell": [[10.07, 0.0, 0.0], [0.0, 10.07, 0.0], [0.0, 0.0, 22.8]], "symbols": ["Cu", "Cu", "Cu", "Cu", "Cu", "Cu", "Cu", "Cu", "Cu", "Cu", "Cu", "Cu", "Cu", "Cu", "Cu", "Cu", "Cu", "Cu", "Cu", "Cu", "Cu", "Cu", "Cu", "Cu", "Cu", "Cu", "Cu", "Cu", "Cu", "Cu", "Cu", "Cu", "Cu", "Cu", "Cu", "Cu", "Cu", "Cu", "Cu", "Cu", "Cu", "Cu", "Cu", "Cu", "Cu", "Cu", "Cu", "Cu", "Cu", "Cu", "Cu", "Cu", "Cu", "Cu", "Cu", "Cu", "Cu", "Cu", "Cu", "Cu", "Cu", "Cu", "Cu", "Cu", "Cu", "Cu", "Cu", "Cu", "Cu", "Cu", "Cu", "Cu", "Cu", "Cu", "Cu", "Cu", "Cu", "Cu", "Cu", "Cu", "Cl"], "positions": [[1.259, 1.259, 2.0], [1.259, 3.776, 2.0], [1.259, 6.294, 2.0], [1.259, 8.811, 2.0], [3.776, 1.259, 2.0], [3.776, 3.776, 2.0], [3.776, 6.294, 2.0], [3.776, 8.811, 2.0], [6.294, 1.259, 2.0], [6.294, 3.776, 2.0], [6.294, 6.294, 2.0], [6.294, 8.811, 2.0], [8.811, 1.259, 2.0], [8.811, 3.776, 2.0], [8.811, 6.294, 2.0], [8.811, 8.811, 2.0], [2.518, 2.518, 3.78], [2.518, 5.035, 3.78], [2.518, 7.552, 3.78], [2.518, 0.0, 3.78], [5.035, 2.518, 3.78], [5.035, 5.035, 3.78], [5.035, 7.552, 3.78], [5.035, 0.0, 3.78], [7.552, 2.518, 3.78], [7.552, 5.035, 3.78], [7.552, 7.552, 3.78], [7.552, 0.0, 3.78], [0.0, 2.518, 3.78], [0.0, 5.035, 3.78], [0.0, 7.552, 3.78], [0.0, 0.0, 3.78], [3.782, 3.782, 5.59], [3.774, 6.296, 5.591], [3.774, 8.809, 5.591], [3.782, 1.253, 5.59], [6.296, 3.773, 5.591], [6.29, 6.29, 5.58], [6.29, 8.815, 5.58], [6.296, 1.261, 5.591], [8.809, 3.773, 5.591], [8.815, 6.29, 5.58], [8.815, 8.815, 5.58], [8.809, 1.261, 5.591], [1.253, 3.782, 5.59], [1.261, 6.296, 5.591], [1.261, 8.809, 5.591], [1.253, 1.253, 5.59], [5.046, 5.046, 7.418], [5.046, 7.552, 7.412], [5.046, -0.011, 7.419], [5.03, 2.517, 7.404], [7.553, 5.046, 7.411], [7.553, 7.552, 7.357], [7.552, -0.012, 7.412], [7.552, 2.517, 7.409], [-0.011, 5.046, 7.419], [-0.011, 7.552, 7.412], [-0.011, -0.011, 7.419], [0.005, 2.517, 7.404], [2.517, 5.03, 7.404], [2.518, 7.553, 7.41], [2.518, 0.005, 7.404], [2.517, 2.518, 7.402], [6.268, 6.267, 9.189], [6.268, 8.836, 9.189], [6.293, 1.271, 9.147], [6.293, 3.762, 9.146], [8.837, 6.268, 9.19], [8.837, 8.836, 9.189], [8.812, 1.271, 9.147], [8.812, 3.762, 9.146], [1.272, 6.293, 9.147], [1.272, 8.812, 9.147], [1.259, 1.26, 9.145], [1.259, 3.776, 9.145], [3.763, 6.293, 9.147], [3.763, 8.812, 9.147], [3.775, 1.259, 9.146], [3.776, 3.776, 9.145], [7.553, 7.55, 10.856]], "held_atoms": [0, 1, 2, 3, 4, 5, 6, 7, 8, 9, 10, 11, 12, 13, 14, 15, 16, 17, 18, 19, 20, 21, 22, 23, 24, 25, 26, 27, 28, 29, 30, 31], "kicked_atoms": [80], "direction_of_the_kick": [0, 0, 1], "moves_of_over_0.2_Å_by_the_end_of_the_trial_at_3.771_eV": {"Cl 80": [0.0, 0.0, 2.98]}}, "notes_on_the_results": {"doubts": ["At 3.574 eV much binding remained where the trajectory stopped, 0.73 eV (20% of the kick). That usually means that the fragment still shares charge with the slab, which r²SCAN exaggerates. Any further loss to the slab is neglected.", "At 3.771 eV much binding remained where the trajectory stopped, 0.72 eV (19% of the kick). That usually means that the fragment still shares charge with the slab, which r²SCAN exaggerates. Any further loss to the slab is neglected."]}, "run_times": ["r²SCAN relaxation in VASP (81 atoms): 2,808 s on 32 vCPUs (AMD EPYC).", "single point in VASP (r²SCAN), 7 runs (80 to 81 atoms): 426 to 1,426 s each on 32 vCPUs (AMD EPYC, Intel Xeon).", "single points of a free atom or molecule in VASP, in several spin states (r²SCAN) (1 atoms): 31 s on 16 vCPUs (AMD EPYC).", "a leg of a r²SCAN trajectory in VASP, 7 runs (81 atoms): 2,803 to 6,132 s each on 32 vCPUs (AMD EPYC, Intel Xeon).", "single points in VASP (r²SCAN, r²SCAN+rVV10, PBEsol, RPBE), 2 runs (80 to 81 atoms): 599 to 772 s each on 32 vCPUs (Intel Xeon).", "single points of a free atom or molecule in VASP, in several spin states (r²SCAN, r²SCAN+rVV10, PBEsol, RPBE) (1 atoms): 41 s on 16 vCPUs (AMD EPYC).", "r²SCAN single point in VASP, with Bader's charges by critic2 (81 atoms): 404 s on 32 vCPUs (Intel Xeon)."]}